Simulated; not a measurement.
{"formula": "SrMgRuGa2", "space_group": "P4/mmm", "property": "electric field gradients and quadrupole couplings", "method": {"name": "r²SCAN", "program": "dft", "known_error": "In our tests on 74 crystals, 83 quadrupole couplings of various elements lay typically 10% from the measured ones, and within 25% four times in five, though small ones can be far off."}, "notes": ["The gradients are for atoms at rest. Vzz is the tensor's principal value of largest size. A coupling is the size of eQVzz/h, for the isotope's tabulated quadrupole moment Q (Stone, IAEA, INDC(NDS)-0833, 2021)."], "caution": "Some of these results are doubtful; see the notes after them.", "structure": {"cell": {"a": 4.812, "c": 4.931}, "sites": [["Sr", "1a", 0, 0, 0], ["Mg", "1c", 0.5, 0.5, 0], ["Ru", "1d", 0.5, 0.5, 0.5], ["Ga", "2e", 0, 0.5, 0.5]], "relaxed_in": "r²SCAN", "starting_structure": "a calculated one from the Alexandria database"}, "values": {"sites": {"Sr": {"Vzz_1e21_V_per_m2": 0.37, "asymmetry": 0.0, "isotope": "87Sr", "quadrupole_coupling_size_MHz": 2.71, "highest_NQR_line_MHz": 0.451}, "Mg": {"Vzz_1e21_V_per_m2": -4.33, "asymmetry": 0.0, "isotope": "25Mg", "quadrupole_coupling_size_MHz": 20.8, "highest_NQR_line_MHz": 6.25}, "Ru": {"Vzz_1e21_V_per_m2": 3.37, "asymmetry": 0.0, "isotope": "101Ru", "quadrupole_coupling_size_MHz": 37.5, "highest_NQR_line_MHz": 11.3}, "Ga": {"Vzz_1e21_V_per_m2": -19.7, "asymmetry": 0.37, "Vzz_axis": "at right angles to c (towards a neighbouring Ru)", "isotope": "69Ga", "quadrupole_coupling_size_MHz": 81.6, "highest_NQR_line_MHz": 41.8}}}, "ground_state": {"method": "r²SCAN", "program": "dft", "energy_above_hull_meV_per_atom": 30, "magnetic_order": "none"}, "notes_on_the_results": {"notes": ["By Löwdin's projections, Ga's p orbital along the axis of Vzz holds 0.93 electrons, and the two across it 0.67 each on average. These counts move charge from anions to cations, so they compare only between sites with like neighbours, and to about 0.03 electron. In our tests such counts followed large changes of a gradient, but not always those of about 10%.", "At Sr, Mg and Ru, a coarser mesh of k-points may change the gradient by up to a quarter, or by 0.04 × 10²¹ V/m² where it is small."]}, "run_times": {"this_property": ["r²SCAN single point with electric field gradients, 2 runs (5 atoms): 16 s (1,600 k-points) and 28 s (3,528 k-points) on 4 vCPUs (AMD EPYC).", "r²SCAN single point (5 atoms, 700 k-points): 12 s on 4 vCPUs (AMD EPYC).", "Together these used 3.7 vCPU-minutes."]}}